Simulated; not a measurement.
{"formula": "SrAu2(SO4)4", "space_group": "Fddd", "property": "band gap", "method": {"name": "HSE06, without phonons or spin–orbit coupling, but for the values that name the coupling", "program": "dft", "known_error": "In our one test on a compound with trivalent Cu, Ag or Au, the mixed-valent AgO, HSE06's gap was a few tenths of an eV narrower than the measured one, though it often overstates other metals' gaps between d levels."}, "notes": ["If this gap lies between the filled and the empty d levels of Au, excitations within that shell can absorb light far below it.", "HSE06's band edges were sought on its k-mesh, at points where the ground state's bands lie at or near their edges, and where its own levels pointed to a narrower gap. So a place that symmetry doesn't fix is usually taken from those bands, and is only rough.", "The change that spin–orbit coupling makes to the gap is from HSE06 made self-consistent with it.", "Coordinates of k are in the reciprocal axes of the conventional cell."], "values": {"band_gap_eV": 3.5, "gap_type": "indirect", "valence_top_at": "Γ", "conduction_bottom_at": "near k = (0.57, 0, 0)", "least_direct_gap_eV": 3.55, "least_direct_gap_at": "Γ", "band_gap_with_spin_orbit_eV": 3.58, "least_direct_gap_with_spin_orbit_eV": 3.63}, "structure": {"origin_choice": 2, "cell": {"a": 9.839, "b": 15.754, "c": 19.2}, "sites": [["Sr", "8a", 0.125, 0.125, 0.125], ["Au", "16d", 0.5, 0.5, 0.5], ["S", "32h", 0.0483, 0.3054, 0.9897], ["O", "32h", 0.0268, 0.3674, 0.7127], ["O", "32h", 0.0734, 0.0134, 0.2127], ["O", "32h", 0.0831, 0.0383, 0.6992], ["O", "32h", 0.1011, 0.3224, 0.3127]], "relaxed_in": "r²SCAN", "starting_structure": "a calculated one from the Materials Cloud three-dimensional crystals database, as copied in the data set Massive Atomic Diversity"}, "ground_state": {"method": "r²SCAN", "program": "dft", "energy_above_hull_meV_per_atom": 0, "band_gap_eV": 2.21, "band_gap_with_spin_orbit_eV": 2.27, "magnetic_order": "none"}, "notes_on_the_results": {"notes": ["In hindsight, the test on AgO probably shows no error of HSE06's."]}, "run_times": {"this_property": ["HSE06 single point with band energies (46 atoms, 3×3×3 k-mesh, bands at 5 k-points): 58 s on 32 vCPUs (AMD EPYC).", "HSE06 single point with band energies (46 atoms, 9 k-points, bands at 1 k-point): 51 s on 16 vCPUs (AMD EPYC).", "HSE06+SOC single point with band energies (46 atoms, 9 k-points, bands at 1 k-point): 11 min on 8 vCPUs (AMD EPYC).", "Together these used 2.2 vCPU-hours."]}}